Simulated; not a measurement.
{"formula": "Ag2CO3", "space_group": "P2_1/m", "property": "electric field gradients and quadrupole couplings", "method": {"name": "r²SCAN", "program": "dft", "known_error": "In our tests on 74 crystals, 83 quadrupole couplings of various elements lay typically 10% from the measured ones, and within 25% four times in five, though small ones can be far off."}, "notes": ["The gradients are for atoms at rest. Vzz is the tensor's principal value of largest size. A coupling is the size of eQVzz/h, for the isotope's tabulated quadrupole moment Q (Stone, IAEA, INDC(NDS)-0833, 2021). A site's number counts its element's sites in the structure's order.", "The remaining notes are on the crystal's structure and ground state.", "r²SCAN puts Cu's and Ag's filled d levels too high, so such a compound's gap is typically 0.8 to 1.5 eV too narrow, and can close."], "structure": {"cell": {"a": 3.181, "b": 9.642, "c": 4.905, "beta": 93.65}, "sites": [["Ag", "4f", 0.2363, 0.0716, 0.2007], ["C", "2e", 0.7977, 0.25, 0.7146], ["O", "2e", -0.0256, 0.25, 0.9601], ["O", "4f", 0.2897, 0.6348, 0.4069]], "relaxed_in": "r²SCAN", "starting_structure": "a calculated one from the Alexandria database"}, "values": {"sites": {"Ag": {"Vzz_1e21_V_per_m2": -10.4, "asymmetry": 0.79}, "C": {"Vzz_1e21_V_per_m2": 2.63, "asymmetry": 0.16}, "O1": {"Vzz_1e21_V_per_m2": 13.0, "asymmetry": 0.26, "Vzz_axis": "towards a neighbouring C", "isotope": "17O", "quadrupole_coupling_size_MHz": 8.06, "highest_NQR_line_MHz": 2.39}, "O2": {"Vzz_1e21_V_per_m2": 12.4, "asymmetry": 0.54, "Vzz_axis": "towards a neighbouring C", "isotope": "17O", "quadrupole_coupling_size_MHz": 7.67, "highest_NQR_line_MHz": 2.19}}}, "ground_state": {"method": "r²SCAN", "program": "dft", "energy_above_hull_meV_per_atom": 0, "magnetic_order": "none"}, "notes_on_the_results": {"notes": ["By Löwdin's projections, O1's p orbital along the axis of Vzz holds 1.43 electrons, and the two across it 1.74 each on average; O2's p orbital along the axis of Vzz holds 1.44 electrons, and the two across it 1.74 each on average. These counts move charge from anions to cations, so they compare only between sites with like neighbours, and to about 0.03 electron. In our tests such counts followed large changes of a gradient, but not always those of about 10%."]}, "run_times": {"this_property": ["r²SCAN single point with electric field gradients (12 atoms, 252 k-points): 19 s on 4 vCPUs (AMD EPYC).", "r²SCAN single point (12 atoms, 252 k-points): 23 s on 4 vCPUs (AMD EPYC).", "Together these used 2.8 vCPU-minutes."]}}